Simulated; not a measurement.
{"material": "amorphous Zn₀.₆Sc₀.₄O₁.₂ on GaN", "family": "amorphous insulators on GaN and silicon carbide", "design": {"channel": "GaN", "host": "Zn", "guest": "Sc", "share": 0.4, "nitrogen": 0}, "what": "one cell of amorphous Zn₀.₆Sc₀.₄O₁.₂", "formula": "Sc22Zn33O66", "method": "Quenched from the melt with the learned potential PET-MAD, which also gave the vibrations, and relaxed with its cell in r²SCAN (our DFT code). The gap with vibrations is from one snapshot, so its difference from the gap at rest is noisy. A gap is at Γ. It passes over one filled level for every 20 anions, and up to as many empty ones that are spread over fewer than ten atoms. The optical permittivity is from r²SCAN in VASP.", "check_against_measurements": {"summary": "Barriers for holes were compared with 18 photoemission values from three groups, mostly of simple oxides on GaN. A change of insulator within one group's values was 0.63 eV off, against 1.03 eV for predicting no change, but among the metal oxides alone it was hardly better than predicting no change. Barriers for electrons failed the same check (1.6 eV off, no better than no change), and oxynitrides, the interface's own dipole and the other properties are unchecked.", "properties": {"barrier for holes": {"bar": "missed, with an error in a change of 0.63 eV, where 0.5 was allowed and predicting no change gives 1.03", "least_change_taken_as_resolved": "0.65 eV"}}, "failed": {"barrier for electrons": "an error in a change of 1.63 eV, against a bar of 0.50 and 1.60 for predicting no change"}}, "known_limit": "Against 12 measured cases on GaN and SiC, ten of this method's conduction edges were within about 0.8 eV, as often high as low. MgO's was about 3 eV too low, and that of an oxide of Al and Ti 1.5 eV too high. So a change in the barrier for electrons between insulators was no better than predicting none.", "caveats": ["By our own rule, a cell is partly crystallised if its cations' strongest Bragg peak is over half a perfect crystal's. Glassy ones have 0.15 to 0.4 of it, and some lie between.", "The hybrid's gaps of these glasses can miss those of real films by about 2 eV either way. Silica's is 9.9 eV against a measured 8.9 (Afanas'ev and Stesmans, 2000), and MgO's barriers on GaN are 2.3 eV for holes and 0.1 for electrons, against a measured 1.2 and 2.8 (Supardan and colleagues, 2019)."], "quench_ps": 14.7, "partly_crystallised": false, "density_g_cm3": 4.742, "optical_permittivity_zz": 4.146, "gap_ev": {"r2scan": 2.697, "hse06": 3.865, "dielectric_dependent_pbe0": 4.514, "dielectric_dependent_pbe0_with_vibrations": 4.357}, "cations": {"Sc": {"anions_around": 5.909, "median_bond_angstrom": 2.11}, "Zn": {"anions_around": 4.03, "median_bond_angstrom": 1.984}}, "largest_force_left_ev_angstrom": 0.032, "structure_from_learned_potential": {"lattice_angstrom": [[11.419, 0.0, 0.0], [0.0, 11.419, 0.0], [0.0, 0.0, 11.419]], "sites_fractional": [["O", 0.5683, 0.5431, 0.0994], ["Sc", 0.2206, 0.3794, 0.1405], ["O", 0.0511, 0.9462, 0.6931], ["O", 0.682, 0.1972, 0.784], ["Sc", 0.1585, 0.5839, 0.9251], ["O", 0.2274, 0.2729, 0.9954], ["Sc", 0.0495, 0.2105, 0.9663], ["Zn", 0.4368, 0.9626, 0.5851], ["O", 0.4066, 0.9021, 0.4109], ["Sc", 0.9724, 0.1162, 0.7028], ["Zn", 0.6848, 0.0359, 0.7237], ["O", 0.5918, 0.2056, 0.0068], ["O", 0.2735, 0.8128, 0.1782], ["Zn", 0.954, 0.4255, 0.7853], ["O", 0.414, 0.3734, 0.1981], ["O", 0.1241, 0.4675, 0.8007], ["O", 0.3769, 0.6643, 0.3351], ["O", 0.1549, 0.711, 0.8067], ["Zn", 0.6869, 0.685, 0.5233], ["Zn", 0.7376, 0.2976, 0.655], ["O", 0.6033, 0.6507, 0.819], ["O", 0.8431, 0.5551, 0.7766], ["O", 0.9487, 0.3464, 0.3777], ["O", 0.4345, 0.1684, 0.389], ["O", 0.5084, 0.4287, 0.9186], ["Sc", 0.5766, 0.3465, 0.1148], ["Zn", 0.5933, 0.2098, 0.3976], ["Zn", 0.6544, 0.8327, 0.0236], ["Sc", 0.514, 0.2715, 0.8255], ["Sc", 0.9078, 0.7427, 0.061], ["Zn", 0.0093, 0.0248, 0.4177], ["Zn", 0.4521, 0.5122, 0.3107], ["O", 0.8248, 0.7434, 0.2299], ["Sc", 0.7781, 0.7166, 0.8032], ["Zn", 0.423, 0.8539, 0.1171], ["Zn", 0.5441, 0.8163, 0.8094], ["O", 0.9193, 0.8102, 0.888], ["Zn", 0.0361, 0.2496, 0.265], ["O", 0.7363, 0.3923, 0.0128], ["Zn", 0.2265, 0.3211, 0.8247], ["O", 0.4178, 0.8264, 0.7017], ["O", 0.3189, 0.5558, 0.6474], ["O", 0.3701, 0.3506, 0.747], ["Zn", 0.1854, 0.903, 0.5977], ["O", 0.9286, 0.3322, 0.9216], ["Zn", 0.3933, 0.6998, 0.5779], ["O", 0.6216, 0.5336, 0.3414], ["Sc", 0.248, 0.8142, 0.3723], ["O", 0.4158, 0.1277, 0.853], ["Sc", 0.6907, 0.6239, 0.2059], ["Zn", 0.1067, 0.5363, 0.3974], ["Zn", 0.1732, 0.9009, 0.0717], ["O", 0.2227, 0.9179, 0.9049], ["O", 0.2347, 0.7514, 0.5438], ["O", 0.5913, 0.404, 0.6957], ["Zn", 0.4901, 0.0636, 0.9892], ["Sc", 0.7206, 0.9631, 0.4845], ["O", 0.6936, 0.8987, 0.8329], ["O", 0.1111, 0.6908, 0.328], ["O", 0.5909, 0.0193, 0.5832], ["O", 0.0027, 0.5937, 0.0198], ["O", 0.7968, 0.921, 0.0773], ["O", 0.063, 0.494, 0.5515], ["Sc", 0.9121, 0.4454, 0.0672], ["Zn", 0.073, 0.8573, 0.8366], ["O", 0.6742, 0.2929, 0.2559], ["O", 0.0431, 0.3442, 0.1222], ["O", 0.9049, 0.8884, 0.4311], ["Zn", 0.7188, 0.8821, 0.2517], ["Zn", 0.2655, 0.0665, 0.809], ["O", 0.4391, 0.4087, 0.4578], ["Sc", 0.3284, 0.306, 0.3573], ["Zn", 0.4149, 0.0309, 0.3033], ["Sc", 0.1512, 0.6178, 0.6534], ["O", 0.7712, 0.7765, 0.6393], ["O", 0.9477, 0.1033, 0.2843], ["O", 0.5004, 0.8863, 0.9701], ["O", 0.2171, 0.2943, 0.5041], ["Zn", 0.2428, 0.634, 0.2177], ["O", 0.6944, 0.3066, 0.489], ["O", 0.2529, 0.543, 0.0742], ["Sc", 0.7743, 0.2279, 0.943], ["Zn", 0.7758, 0.1593, 0.2348], ["O", 0.169, 0.9644, 0.4248], ["Sc", 0.9231, 0.8555, 0.6037], ["Zn", 0.8336, 0.9604, 0.9086], ["O", 0.2104, 0.224, 0.2488], ["O", 0.8322, 0.0222, 0.6248], ["O", 0.5776, 0.7929, 0.186], ["Zn", 0.2576, 0.1356, 0.1076], ["O", 0.9064, 0.1028, 0.8717], ["O", 0.9137, 0.3004, 0.666], ["O", 0.8538, 0.1634, 0.0852], ["O", 0.0224, 0.8521, 0.144], ["O", 0.2915, 0.0316, 0.6386], ["O", 0.3579, 0.6261, 0.8834], ["O", 0.6568, 0.8114, 0.4158], ["O", 0.1009, 0.067, 0.0656], ["Sc", 0.0289, 0.3197, 0.5278], ["Sc", 0.5942, 0.4611, 0.5273], ["Sc", 0.7829, 0.4158, 0.3573], ["Zn", 0.3153, 0.7865, 0.8369], ["O", 0.8242, 0.5035, 0.2093], ["O", 0.7463, 0.6788, 0.0053], ["O", 0.0419, 0.1417, 0.538], ["O", 0.0025, 0.7053, 0.6135], ["O", 0.1251, 0.1796, 0.8006], ["O", 0.7755, 0.5326, 0.5034], ["O", 0.694, 0.0408, 0.3268], ["Sc", 0.6583, 0.5313, 0.9409], ["Sc", 0.9459, 0.0162, 0.1336], ["O", 0.3925, 0.0367, 0.1369], ["Zn", 0.4165, 0.5459, 0.0214], ["Sc", 0.4623, 0.5307, 0.7585], ["Zn", 0.8964, 0.5754, 0.6073], ["Zn", 0.3252, 0.3951, 0.59], ["Zn", 0.9684, 0.7783, 0.3125], ["Zn", 0.5071, 0.7724, 0.3497], ["Zn", 0.2159, 0.1255, 0.5233], ["O", 0.2194, 0.4623, 0.3026], ["O", 0.5385, 0.6195, 0.5825]]}, "structure_after_r2scan": {"lattice_angstrom": [[11.249, 0.021, 0.186], [0.021, 11.357, -0.03], [0.186, -0.03, 11.521]], "sites_fractional": [["O", 0.5682, 0.5418, 0.0988], ["Sc", 0.2289, 0.3769, 0.1387], ["O", 0.0544, 0.9459, 0.6937], ["O", 0.6874, 0.2011, 0.7824], ["Sc", 0.1651, 0.5858, 0.9252], ["O", 0.2337, 0.2684, 0.9939], ["Sc", 0.0522, 0.2069, 0.9699], ["Zn", 0.4424, 0.963, 0.5792], ["O", 0.4035, 0.899, 0.4132], ["Sc", 0.9757, 0.117, 0.7042], ["Zn", 0.6887, 0.041, 0.7202], ["O", 0.5926, 0.2074, 0.0051], ["O", 0.2688, 0.8088, 0.1811], ["Zn", 0.9533, 0.4254, 0.7909], ["O", 0.4156, 0.3711, 0.202], ["O", 0.1229, 0.4706, 0.8016], ["O", 0.3713, 0.6622, 0.3391], ["O", 0.158, 0.714, 0.8091], ["Zn", 0.6846, 0.6823, 0.5238], ["Zn", 0.7395, 0.3025, 0.6507], ["O", 0.6121, 0.6565, 0.8107], ["O", 0.8233, 0.5408, 0.7906], ["O", 0.9611, 0.3653, 0.3764], ["O", 0.4259, 0.1613, 0.4035], ["O", 0.516, 0.4364, 0.9093], ["Sc", 0.5836, 0.3506, 0.1152], ["Zn", 0.5898, 0.1694, 0.4475], ["Zn", 0.6506, 0.8261, 0.0199], ["Sc", 0.5163, 0.2751, 0.8235], ["Sc", 0.9065, 0.7413, 0.0572], ["Zn", 0.012, 0.0289, 0.4157], ["Zn", 0.4518, 0.512, 0.3089], ["O", 0.8199, 0.7467, 0.2263], ["Sc", 0.7945, 0.721, 0.786], ["Zn", 0.4201, 0.8525, 0.1166], ["Zn", 0.5487, 0.8182, 0.8026], ["O", 0.9189, 0.8134, 0.8908], ["Zn", 0.0382, 0.2518, 0.2648], ["O", 0.7405, 0.3941, 0.0109], ["Zn", 0.2256, 0.3227, 0.8249], ["O", 0.4212, 0.8289, 0.6953], ["O", 0.3118, 0.5595, 0.6537], ["O", 0.3717, 0.3528, 0.7459], ["Zn", 0.1948, 0.9115, 0.5972], ["O", 0.9353, 0.3291, 0.9234], ["Zn", 0.385, 0.6987, 0.5766], ["O", 0.6225, 0.5318, 0.3398], ["Sc", 0.2425, 0.809, 0.3732], ["O", 0.4246, 0.1244, 0.85], ["Sc", 0.6886, 0.6239, 0.2006], ["Zn", 0.0799, 0.5207, 0.3851], ["Zn", 0.1738, 0.8988, 0.0728], ["O", 0.2241, 0.9219, 0.9065], ["O", 0.2193, 0.752, 0.5471], ["O", 0.592, 0.4035, 0.689], ["Zn", 0.4941, 0.0628, 0.9875], ["Sc", 0.7282, 0.9459, 0.4872], ["O", 0.6973, 0.903, 0.8258], ["O", 0.1038, 0.6847, 0.3323], ["O", 0.5953, 0.0374, 0.5736], ["O", 0.0052, 0.5936, 0.0176], ["O", 0.789, 0.9234, 0.0787], ["O", 0.0532, 0.5019, 0.554], ["Sc", 0.9157, 0.4435, 0.0669], ["Zn", 0.0749, 0.862, 0.8387], ["O", 0.6838, 0.3021, 0.2476], ["O", 0.0471, 0.342, 0.1213], ["O", 0.9128, 0.8848, 0.4316], ["Zn", 0.7106, 0.8856, 0.2473], ["Zn", 0.2716, 0.0707, 0.8074], ["O", 0.4344, 0.4113, 0.4562], ["Sc", 0.3301, 0.306, 0.357], ["Zn", 0.4065, 0.0305, 0.3055], ["Sc", 0.1418, 0.6192, 0.6598], ["O", 0.7608, 0.7956, 0.6247], ["O", 0.945, 0.1083, 0.2881], ["O", 0.4985, 0.8833, 0.9668], ["O", 0.2156, 0.3003, 0.5063], ["Zn", 0.2389, 0.6267, 0.2208], ["O", 0.6926, 0.2978, 0.4853], ["O", 0.2577, 0.5418, 0.0724], ["Sc", 0.7759, 0.2269, 0.9443], ["Zn", 0.7697, 0.1598, 0.2405], ["O", 0.1742, 0.9685, 0.4237], ["Sc", 0.9305, 0.8565, 0.6022], ["Zn", 0.8283, 0.9623, 0.9139], ["O", 0.2139, 0.2213, 0.2495], ["O", 0.8388, 0.0203, 0.6229], ["O", 0.5724, 0.7933, 0.1853], ["Zn", 0.2583, 0.1315, 0.1077], ["O", 0.9072, 0.1016, 0.8718], ["O", 0.9153, 0.3036, 0.6682], ["O", 0.8544, 0.1633, 0.0869], ["O", 0.0193, 0.8508, 0.1424], ["O", 0.2972, 0.0396, 0.6365], ["O", 0.3624, 0.6325, 0.8826], ["O", 0.6531, 0.8053, 0.4133], ["O", 0.1004, 0.0653, 0.0704], ["Sc", 0.0308, 0.3216, 0.5284], ["Sc", 0.5912, 0.4562, 0.5212], ["Sc", 0.7807, 0.415, 0.3488], ["Zn", 0.3189, 0.7922, 0.836], ["O", 0.8287, 0.5087, 0.2077], ["O", 0.7453, 0.6776, 0.0059], ["O", 0.0447, 0.1436, 0.5373], ["O", 0.9653, 0.6979, 0.668], ["O", 0.1278, 0.1793, 0.8011], ["O", 0.7722, 0.5284, 0.5033], ["O", 0.6949, 0.0369, 0.3355], ["Sc", 0.6733, 0.532, 0.9241], ["Sc", 0.941, 0.0165, 0.1391], ["O", 0.3948, 0.0344, 0.1401], ["Zn", 0.425, 0.5551, 0.0163], ["Sc", 0.4669, 0.5358, 0.7548], ["Zn", 0.8894, 0.5563, 0.611], ["Zn", 0.3226, 0.3992, 0.5924], ["Zn", 0.9649, 0.7755, 0.3038], ["Zn", 0.5036, 0.7695, 0.3491], ["Zn", 0.2245, 0.1283, 0.5164], ["O", 0.2145, 0.4596, 0.2995], ["O", 0.5334, 0.6159, 0.5827]]}, "run_times": ["r²SCAN and HSE06 on the channel's crystal in our DFT code (4 atoms): 11 s on 16 vCPUs (Intel Xeon).", "melt, quench and vibrations of the glass with PET-MAD, 6 runs (121 atoms): 1,532 to 2,779 s each on 4 vCPUs (AMD EPYC, Intel Xeon).", "r²SCAN relaxation of the glass in our DFT code, 6 runs (121 atoms): 198 to 556 s each on 16 vCPUs (AMD EPYC, Intel Xeon).", "levels of the glass in our DFT code, once with HSE06 and twice with dielectric-dependent PBE0, 6 runs (121 atoms): 420 to 1,261 s each on 16 vCPUs (AMD EPYC, Intel Xeon).", "melt and quench of the insulator on the channel with PET-MAD, 10 runs (309 atoms): 1,055 to 1,613 s each on 16 vCPUs (AMD EPYC, Intel Xeon).", "r²SCAN relaxation of the stack in our DFT code, 10 runs (399 atoms): 296 to 3,161 s each on 16 vCPUs (AMD EPYC, Intel Xeon)."]}